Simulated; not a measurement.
{"formula": "NiPd9Zn2", "space_group": "P4/mmm", "property": "relaxed structure and formation energy", "method": {"name": "r²SCAN", "program": "dft", "known_error": "On magnetic metals in our tests, it missed measured formation enthalpies by 0.08 eV per atom and volumes by 2% on average. Its competing phases and elements may have used any of our builds. Put on one zero, their energies agreed within 0.13 meV per atom in nine of ten, but about one magnetic run in fifty ended in another state."}, "notes": ["A learned potential took the relaxation's first steps, and DFT finished it. No distortion of lower symmetry was looked for, except any that an order of spins or orbitals brings, so the crystal may be unstable against one.", "The hull is built from a list of measured and predicted phases of these elements, in the same method. Most of those were relaxed by a learned potential and then loosely by DFT, which in a few left the potential's cell as it was.", "In our tests the cohesive energies of 22 transition metals missed by 0.4 eV per atom on average, and a compound carries its elements' errors in proportion.", "The states at the Fermi level are averaged over about 0.1 eV.", "A label such as Pd1 counts that element's sites, in the structure's order.", "The formation energy is relative to ferromagnetic fcc Ni, fcc Pd (ferromagnetic in r²SCAN, unlike the real metal; the moments lower that metal by about 10 meV per Pd atom) and hcp Zn.", "Our list of phases has no other structure of this formula, so none was compared.", "r²SCAN can give a metal moments that are too large, or that the real one lacks, and can choose the wrong order."], "structure": {"cell": {"a": 3.858, "c": 11.561}, "sites": [["Ni", "1a", 0, 0, 0], ["Pd", "1c", 0.5, 0.5, 0], ["Pd", "2e", 0, 0.5, 0.5], ["Pd", "2h", 0.5, 0.5, 0.3307], ["Pd", "4i", 0, 0.5, 0.1628], ["Zn", "2g", 0, 0, 0.3331]], "relaxed_in": "r²SCAN", "before_relaxation": {"source": "a calculated one from the Alexandria database", "space_group": "P4/mmm", "cell": {"a": 3.898, "c": 11.733}, "sites": [["Ni", "1a", 0, 0, 0], ["Pd", "1c", 0.5, 0.5, 0], ["Pd", "2e", 0, 0.5, 0.5], ["Pd", "2h", 0.5, 0.5, 0.3309], ["Pd", "4i", 0, 0.5, 0.1633], ["Zn", "2g", 0, 0, 0.3334]]}}, "values": {"formation_energy_eV_per_atom": -0.205, "energy_above_hull_meV_per_atom": 44, "cohesive_energy_eV_per_atom": 3.91, "band_gap_eV": 0.0, "states_at_fermi_level_per_eV_per_atom": 1.04, "unenhanced_sommerfeld_coefficient_mJ_per_K2_per_mol_of_atoms": 2.45, "density_g_per_cm3": 11.07, "volume_Å3_per_atom": 14.34, "magnetic_order": "ferromagnetic", "kind_of_order_is_decided_in_this_method": true, "net_moment_μB_per_formula_unit": 2.36, "dimensions_of_bonding": 3, "is_polar": false, "nearest_neighbours_Å": {"Ni–Pd": 2.69, "Pd–Pd": 2.69, "Pd–Zn": 2.73}, "neighbours": {"Ni": "12 Pd (8 at 2.69 and 4 at 2.73 Å) [cuboctahedron]", "Pd1": "8 Pd at 2.69 Å and 4 Ni at 2.73 Å [cuboctahedron]", "Pd2": "8 Pd (4 at 2.73 and 4 at 2.75 Å) and 4 Zn at 2.73 Å [cuboctahedron]", "Pd3": "4 Zn at 2.73 Å and 8 Pd (4 at 2.74 and 4 at 2.75 Å) [cuboctahedron]", "Pd4": "2 Ni at 2.69 Å, 8 Pd (2 at 2.69, 4 at 2.73 and 2 at 2.74 Å) and 2 Zn at 2.76 Å [cuboctahedron]", "Zn": "12 Pd (8 at 2.73 and 4 at 2.76 Å) [cuboctahedron]"}, "shortest_distances_of_other_pairs_Å": {"Ni–Zn": 3.85, "Ni–Ni": 3.86, "Zn–Zn": 3.86}, "lowest_mixture_of_other_formulas": [{"formula": "Pd2Zn", "space_group": "Pnma", "share_of_atoms": 0.417, "formation_energy_eV_per_atom": -0.48, "structure_is_from": "the Materials Project"}, {"formula": "NiPd3", "space_group": "P4/mmm", "share_of_atoms": 0.333, "formation_energy_eV_per_atom": -0.023, "structure_is_by_analogy": true}, {"formula": "Pd8Zn", "space_group": "I4/mmm", "share_of_atoms": 0.25, "formation_energy_eV_per_atom": -0.166, "structure_is_from": "OQMD"}], "energy_above_that_mixture_meV_per_atom": 44}, "run_times": {"relaxation_and_ground_state": ["The learned potential PET-OMat, first guess at the structure, which DFT may not use (12 atoms): 10 s on 4 vCPUs (Intel Xeon).", "r²SCAN single point, 2 runs (12 atoms, spin-polarised): 32 s (50 k-points) and 94 s (256 k-points, light settings) on 4 vCPUs (Intel Xeon).", "r²SCAN single point, 7 runs (spin-polarised): from 29 s (24 atoms, 128 k-points, light settings) to 6.3 min (24 atoms, 324 k-points) on 16 vCPUs (AMD EPYC), summing to 9.7 min.", "r²SCAN relaxation (12 atoms, 256 k-points, spin-polarised, 6 steps): 2.5 min on 16 vCPUs (Intel Xeon).", "r²SCAN single point (12 atoms, 256 k-points, light settings): 25 s on 4 vCPUs (Intel Xeon).", "r²SCAN single point, 3 runs (spin-polarised, light settings): from 32 s (24 atoms, 128 k-points) to 77 s (48 atoms, 64 k-points) on 16 vCPUs (AMD EPYC), summing to 2.5 min.", "r²SCAN single point with band energies (12 atoms, 648 k-points, bands at 126 k-points, spin-polarised): 50 s on 16 vCPUs (AMD EPYC).", "Together these used 4.3 vCPU-hours."]}}